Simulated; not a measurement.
{"formula": "CrCl2", "space_group": "Pnnm", "property": "relaxed structure and ground state", "method": {"name": "r²SCANh", "program": "dft", "in_general": "The crystal is relaxed with density functional theory in a plane-wave PAW code, using r²SCANh, a hybrid of r²SCAN with a tenth of exact exchange, with spin. DFT starts from a learned potential's guess (PET-MAD or PET-OMat) where that lies near the starting structure, and from the starting structure too where the guess goes far. A few collinear magnetic orders are tried wherever a moment survives, and the relaxation keeps the starting symmetry unless such an order lowers it. All this is at 0 K, for perfectly ordered crystals, without zero-point energy, spin–orbit coupling, a Hubbard U or long-range dispersion forces. Here r²SCAN relaxes each crystal first and searches its magnetic orders. r²SCANh then relaxes it again on a coarser k-mesh, and its energy is corrected to the usual mesh by the change that r²SCAN shows between the two. That leaves an error of about 2 meV per atom in an insulator, and up to 20 in a metal. Where both functionals give a crystal no moments and a gap of over 0.15 eV, and r²SCAN shows that the coarser mesh displaces its structure, that is corrected in the same way."}, "structure": {"cell": {"a": 6.043, "b": 6.706, "c": 3.462}, "sites": [["Cr", "2a", 0, 0, 0], ["Cl", "4g", 0.2771, 0.361, 0]], "relaxed_in": "r²SCANh", "starting_structure": "a measured one from the Crystallography Open Database", "before_relaxation": {"space_group": "Pnnm", "cell": {"a": 5.957, "b": 6.621, "c": 3.48}, "sites": [["Cr", "2a", 0, 0, 0], ["Cl", "4g", 0.27, 0.359, 0]]}}, "values": {"volume_Å3_per_atom": 23.38, "density_g_per_cm3": 2.91, "formation_energy_eV_per_atom": -1.537, "band_gap_eV": 2.86, "least_direct_gap_eV": 2.88, "magnetic_order": "antiferromagnetic", "net_spin_moment_μB_per_formula_unit": 0.0, "largest_atomic_spin_moment_μB": 3.44}, "measured": ["Measured at an unlisted temperature: a = 5.957 Å, b = 6.621 Å and c = 3.480 Å (Tracy et al., Acta Crystallographica 14, 927, 1961; COD 2310476). The relaxed volume is 2.2% larger. In the measured cell, the relaxed fractional coordinates put every atom within 0.05 Å of its measured place."], "notes_on_the_results": {"notes": ["Relaxed CrCl₂: space group Pnnm, 6 atoms in the primitive cell, 23.38 Å³ per atom, 2.91 g/cm³", "Neighbours: Cr has 6 Cl (4 at 2.38 and 2 at 2.94 Å) [CrCl₆ octahedron, uneven bonds, angles 87 to 93°]. Cl has 3 Cr (2 at 2.38 and 1 at 2.94 Å, the nearest two 93° apart). The shortest Cr–Cr distance is 3.46 Å.", "Formation energy: −1.537 eV per atom, from antiferromagnetic bcc Cr (space group Im-3m) and Cl₂ molecules.", "Magnetism: antiferromagnetic, with no net moment. Spins are opposed in all of the Cr–Cr pairs at 3.46 Å and in half at 4.83 Å. The spins form (111) layers 1.4 Å apart, two up and two down. The moments within atomic spheres, whose radii are about 0.4 of each atom's shortest bond and so grow with it, are Cr ±3.44 μB. r²SCAN searched the magnetic orders from 13 collinear starts, and its best with opposed spins was then relaxed in r²SCANh, as were parallel spins. In r²SCANh it lies 8.2 meV per Cr below them. In r²SCAN itself, the best order with opposed spins lies 8.9 meV per Cr below parallel spins.", "r²SCAN had relaxed the crystal to 23.19 Å³ per atom.", "Band gap (r²SCANh): 2.86 eV, indirect. The least direct gap is 2.88 eV. That is in the zone of the magnetic cell, which is twice as large as the crystal's primitive cell and folds its bands. On this structure r²SCAN's gap is 1.52 eV, and its least direct gap is 1.55 eV."]}, "run_times": {"this_calculation": ["r²SCAN single point, 21 runs (spin-polarised): from 4 s (6 atoms, 60 k-points) to 13 s (24 atoms, 15 k-points, light settings) on 4 vCPUs (AMD EPYC), summing to 2.0 min.", "r²SCAN single point, 3 runs (spin-polarised): from 6 s (24 atoms, 20 k-points, light settings) to 11 s (24 atoms, 18 k-points, light settings) on 16 vCPUs (Intel Xeon), summing to 26 s.", "r²SCAN relaxation (6 atoms, 60 k-points, spin-polarised, 8 steps): 9 s on 4 vCPUs (AMD EPYC).", "r²SCAN relaxation, 6 runs (spin-polarised): from 6 s (6 atoms, 324 k-points, 2 steps) to 24 s (12 atoms, 162 k-points, 2 steps) on 16 vCPUs, summing to 83 s.", "r²SCANh single point, 2 runs (spin-polarised): 13 s (6 atoms, 54 k-points) and 25 s (12 atoms, 3×3×3 k-mesh) on 16 vCPUs (Intel Xeon).", "PBEsol+U single point, 4 runs (spin-polarised): from 3 s (6 atoms, 45 k-points) to 7 s (12 atoms, 3×3×3 k-mesh) on 4 vCPUs (AMD EPYC), summing to 19 s.", "PBEsol+U search for the lowest filling of the orbitals, 2 runs (spin-polarised, light settings): 2 s (6 atoms, 45 k-points) and 4 s (12 atoms, 3×3×3 k-mesh) on 4 vCPUs (AMD EPYC).", "r²SCANh single point, 2 runs (spin-polarised): 33 s (6 atoms, 54 k-points) and 66 s (12 atoms, 3×3×3 k-mesh) on 16 vCPUs.", "r²SCANh relaxation, 2 runs (spin-polarised): 76 s (12 atoms, 3×3×3 k-mesh, 5 steps) and 2.3 min (6 atoms, 54 k-points, 6 steps) on 16 vCPUs (Intel Xeon).", "r²SCAN single point with band energies, 2 runs (12 atoms, 160 k-points, spin-polarised): 14 s (bands at 35 k-points) and 22 s (bands at 52 k-points) on 16 vCPUs (Intel Xeon).", "r²SCANh single point with band energies (12 atoms, 3×3×3 k-mesh, bands at 2 k-points, spin-polarised): 49 s on 16 vCPUs (Intel Xeon).", "Together these used 2.6 vCPU-hours."]}}